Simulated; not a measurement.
{"formula": "Ni2Mo3O8", "space_group": "P6_3mc", "property": "the band gap in LAK, TASK, mTASK or HLE17, semilocal stand-ins for a hybrid", "method": {"name": "a meta-GGA made for gaps, starting from the crystal as relaxed in r²SCAN+U (U = 2.4 eV on Ni and 2.7 eV on Mo)", "program": "VASP 6.6.1", "settings": {"functional": "LAK"}, "run_in": "LAK", "in_general": "Each meta-GGA is self-consistent on the ground state's structure and magnetic order, without spin–orbit coupling. Against measured gaps, our mean signed errors for s–p semiconductors and for insulators over 4.5 eV were: TASK +0.1 and −0.5 eV, mTASK +0.4 and +0.5, LAK −0.2 and −2.4, HLE17 −0.3 and −1.7, and r²SCAN −0.6 and −2.5. All were low for oxides with empty d shells, and TASK averaged −0.7 in oxides and fluorides. VASP gives the levels, and our own scripts find the band edges. Any check in GPAW calls Libxc through a wrapper of our own for LAK and HLE17, and makes some of its PAW files afresh."}, "values": {"band_gap_in_LAK_in_eV": 1.55, "excess_of_the_least_direct_gap_over_the_band_gap_in_LAK_in_eV": 0.05}, "structure": {"cell": {"a": 5.745, "c": 9.937}, "sites": [["Ni", "2b", "1/3", "2/3", 0], ["Ni", "2b", "1/3", "2/3", 0.438], ["Mo", "6c", 0.1455, 0.8545, 0.7007], ["O", "2a", 0, 0, 0.0584], ["O", "2b", "1/3", "2/3", 0.8027], ["O", "6c", 0.1691, 0.8309, 0.3165], ["O", "6c", 0.4886, 0.5114, 0.5843]], "relaxed_in": "r²SCAN+U (U = 2.4 eV on Ni and 2.7 eV on Mo)", "starting_structure": "a calculated one from the Materials Cloud three-dimensional crystals database, as copied in the data set Massive Atomic Diversity"}, "notes_on_the_results": {"notes": ["Band gap in LAK, by VASP, on the structure and in the magnetic order that r²SCAN+U gave: 1.55 eV, indirect, from M to a point near k = (0.29, 0.29, 0). Both edges belong to the minority spin. The least direct gap within one spin is 1.60 eV, at M. It has no U, but was started by a run in r²SCAN with one, in the ground state's filling of the d orbitals, and kept that filling. Here k is in the reciprocal axes of the conventional cell.", "Band gap in r²SCAN+U itself, by our DFT code in the ground state: 2.25 eV, indirect, from M to K.", "Moments within atomic spheres in LAK: Ni 1.67 μB (r²SCAN+U has 1.69)."]}, "run_times": {"this_calculation": ["VASP, LAK ground state and band-edge search, including its r²SCAN+U start (26 atoms, 48 k-points, spin-polarised): 74 min on 16 vCPUs (AMD EPYC)."]}}